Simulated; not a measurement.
{"property": "hyperfine couplings of a paramagnetic defect, as ESR and ENDOR would see them", "host": "silicon", "formula": "Si", "defect": "C on a site of Si next to S on a site of Si", "symbol": "C_Si–S_Si", "charge": 1, "spin_S": "1/2", "method": "Every coupling is calculated by DFT, and not measured, in the plane-wave PAW program VASP 6.6.1 (a patched build), with the tensors as in Szász, Hornos, Marsman and Gali (Phys. Rev. B 88, 075202). Each is under its method's name: the screened hybrid HSE06; DD-PBE0, an unscreened hybrid with a share of 1/ε∞ = 0.089 of exact exchange (with ε∞ from HSE06 in our DFT code); the meta-GGA r²SCAN; or the GGA PBEsol. With less exact exchange a trapped carrier tends to spread further. The cell has 216 sites, on r²SCAN's lattice from our DFT code, with the Γ point alone, a cutoff of 400 eV and the PAW files C, S_GW and Si_GW. The starting structure and the spin came from an earlier search over sites, shapes and spins, in r²SCAN and HSE06 in our DFT code. HSE06 relaxed it at that spin, aiming at forces under 0.05 eV/Å. Each method was then made self-consistent at that one structure and spin, from HSE06's orbitals. To show the one k-point's error, which is probably smaller in the hybrids, PBEsol was also run on a 2×2×2 Monkhorst–Pack mesh. The contact term includes VASP's perturbative term for the core's polarisation at C, which VASP finds with a GGA's potential in every method. It leaves out the frozen core's polarisation at S and Si. The calculation is scalar-relativistic, with no spin–orbit coupling, and so has no g shift and no orbital term. It has no vibrations either. Nuclear spins, moments and abundances are from EasySpin's table, after Stone (IAEA INDC(NDS)-0658 and 0650).", "lab_check": "For nuclei other than transition-metal guests' own, the method passed its check against 73 measured couplings of 45 centres: HSE06's median error in a coupling's size was 7%, with 65 within 30%. DD-PBE0's was 7%, r²SCAN's 10% and PBEsol's 19%. HSE06's median error in 16 measured quadrupole couplings' sizes was 8%, and 58 of 71 centres had the point group of their source's model. Signs weren't checked, and many of the measured values were read from abstracts or from others' tables. Another 8 measured centres have no finished calculation.", "known_error": "In tests in HSE06 on a few centres, the largest coupling of the atom with the most spin changed by up to 7% in a cell twice as large (5 centres, in SiC, AlN, Si₃N₄ and HfO₂), by up to 3% with a higher cutoff and finer grids (9 centres), and by under 1% when relaxed further (10). In the first two of those tests, weaker couplings changed by up to 11% and 6%. All of those were at the Γ point. For five more centres in smaller cells of InGaZnO₄, In₂O₃ and ZnO, three of them at a mean-value point, the higher cutoff and finer grids changed none by over 4%. In narrower gaps the spin reaches further, and the errors are larger: for Se⁺ in Si, in PBEsol, 512 sites on a mesh changed the nearest Si's coupling by about 20%, and a weaker one by over a factor of two. Each PAW file was tested on a few small radicals or free ions, against all-electron X2C in PySCF in the same functional, with the coupling's operator by our own code. Each isotope below has VASP's error in a for the worst test with s-like spin, and for the worst with pure p or d spin, whose a comes from polarisation alone, where there was such a test. Those errors are percentages of the all-electron HSE06 value, and a positive one lies on the side away from zero. With p or d spin, much of r²SCAN's and PBEsol's difference from HSE06 in a is this error in the core's treatment, so b and the atoms' spins compare the functionals more fairly. The field gradients weren't tested in that way. Quadrupole couplings of B, Zn, Ga, Ge and In may be somewhat off. Searching 61 defects again, with three times the random moves, found a lower state at 7 of their 183 stable charges (4%).", "definitions": "Couplings are for H = S·A·I, with the state's whole spin S, and include the sign of the isotope's magnetic moment. The isotropic part a is the contact term. The axial part b is half of the dipolar principal value of largest size, so an axial tensor has a + 2b along its axis and a − b across it. At g = 2, 28.0 MHz splits a line by 1 mT. Vzz is the electric field gradient's principal value of largest size, and η is |Vxx − Vyy|/|Vzz|. In the methods other than HSE06, b and Vzz are from the principal values whose axes lie nearest to HSE06's. An atom's spin is the net spin, in electrons, of all the space that is nearer to it than to any other atom, so a vacancy's is shared among its neighbours. The parts by angular momentum are those within its PAW sphere, which misses much of a diffuse orbital and can take in some of a neighbour's. Places are in Å from the defect's middle. They and the axes are in the Cartesian frame of the primitive cell below. A small v is a vacancy.", "notes": ["In PBEsol the largest coupling of the atom with the most spin differs between the one k-point and the mesh by 51% of the larger, so the other methods' values may be rough too."], "structure_in_HSE06": {"in_words": "One C lies 0.63 Å from a 4-fold site of Si, with 3 Si at 1.91 Å. One S lies on a 4-fold site of Si, with 3 Si at 2.30 to 2.31 Å. Those two atoms are 3.22 Å apart.", "atoms_as_element_x_y_z_spin": ["C -0.93 0.93 0.93 0.60", "S 0.93 -0.93 -0.93 0.02", "Si -1.82 -0.51 1.82 0.00", "Si 0.51 1.82 1.82 0.00", "Si -1.82 1.82 -0.51 0.00", "Si 2.21 -2.21 0.49 0.00", "Si -0.49 -2.21 -2.21 0.00", "Si 2.21 0.49 -2.21 0.00"]}, "spin_on_all_atoms_by_element": {"HSE06": {"C": 0.6, "S": 0.02, "Si": 0.38}, "DD-PBE0": {"C": 0.46, "S": 0.02, "Si": 0.53}, "r²SCAN": {"C": 0.54, "S": 0.02, "Si": 0.44}, "PBEsol": {"C": 0.19, "S": 0.01, "Si": 0.8}, "PBEsol on the mesh": {"C": 0.4, "S": 0.02, "Si": 0.58}}, "isotopes": {"¹³C": {"I": "1/2", "γ/2π_MHz/T": 10.708, "natural_abundance_percent": 1.07, "tests_on_radicals": {"with s-like spin": {"all_electron_a_in_HSE06_MHz": 288, "VASP's_error_percent": {"HSE06": 1, "r²SCAN": 9, "PBEsol": 5}}, "with pure p spin": {"all_electron_a_in_HSE06_MHz": 83.2, "VASP's_error_percent": {"HSE06": 5, "r²SCAN": 40, "PBEsol": 19}}, "VASP's_error_in_b_in_HSE06_percent": 3}}, "³³S": {"I": "3/2", "γ/2π_MHz/T": 3.272, "Q_barn": -0.0678, "natural_abundance_percent": 0.76, "tests_on_radicals": {"with s-like spin": {"all_electron_a_in_HSE06_MHz": 230, "VASP's_error_percent": {"HSE06": 1, "r²SCAN": -3, "PBEsol": 3}}, "with pure p spin": {"all_electron_a_in_HSE06_MHz": 34.3, "VASP's_error_percent": {"HSE06": -1, "r²SCAN": -18, "PBEsol": 18}}, "VASP's_error_in_b_in_HSE06_percent": 0}}, "²⁹Si": {"I": "1/2", "γ/2π_MHz/T": -8.465, "natural_abundance_percent": 4.6832, "tests_on_radicals": {"with s-like spin": {"all_electron_a_in_HSE06_MHz": -416, "VASP's_error_percent": {"HSE06": 1, "r²SCAN": -5, "PBEsol": 2}}, "with pure p spin": {"all_electron_a_in_HSE06_MHz": -145, "VASP's_error_percent": {"HSE06": 3, "r²SCAN": -15, "PBEsol": 8}}, "VASP's_error_in_b_in_HSE06_percent": -1}}}, "about_the_shells": "No symmetry was imposed on the runs. The approximate point group has those of the crystal's operations that keep the nearby atoms within 0.07 Å (0.2 Å in a flexible network, if its bonds match), and the main spins and their couplings within 15%, in HSE06 or on a mesh if one was run. Spins and tensors are averaged over it, since the supercell and its k-point often have less symmetry than the defect. Where they split like nuclei by more than that, the group found is too low. A shell is the nuclei of one element that lie about as far from the defect's middle and whose principal values match within about 5% of the largest, by symmetry or by chance. Its values are their mean, and its place, neighbours and axis are those of one of them. Only the defect's own atoms, those with the most spin and the most strongly coupled are given, and none that lies nearly as close to the defect's image in the next cell. The values are for one frozen structure, whose spin can be gathered on fewer atoms than ESR finds. A real centre that hops or tunnels between like distortions shows their average, and one on another of the host's sites may differ.", "approximate_point_group": "C3v", "shells": [{"nucleus": "¹³C", "count": 1, "role": "the defect's own and the one with the most spin in HSE06", "caution": "Some of these results are doubtful; see the notes after them.", "place_Å": "-0.93 0.93 0.93", "neighbours": "3 Si at 1.91 Å", "spin_on_each_atom": {"HSE06": 0.599, "DD-PBE0": 0.46, "r²SCAN": 0.544, "PBEsol": 0.191, "PBEsol on the mesh": 0.403}, "spin_in_its_sphere_in_HSE06": {"s": 0.021, "p": 0.299}, "isotropic_a_MHz": {"HSE06": 75.7, "DD-PBE0": 50.8, "r²SCAN": 114, "PBEsol": 22.2, "PBEsol on the mesh": 41.3}, "core's_part_of_a_in_HSE06_MHz": -62.8, "axial_b_MHz": {"HSE06": 52.3, "DD-PBE0": 41.0, "r²SCAN": 49.5, "PBEsol": 16.5, "PBEsol on the mesh": 35.1}, "principal_values_in_HSE06_MHz": [180, 23.3, 23.3], "axis_of_b_in_HSE06": "0.58 -0.58 -0.58", "notes_on_the_results": {"caution": ["Between the one k-point and the mesh, PBEsol differs by over a third in this shell's largest hyperfine coupling, so every method is rough there."]}}, {"nucleus": "³³S", "count": 1, "role": "the defect's own", "place_Å": "0.93 -0.93 -0.93", "from_the_nearest_atom_with_the_most_spin_Å": 3.21, "neighbours": "3 Si at 2.30 to 2.31 Å", "spin_on_each_atom": {"HSE06": 0.02, "DD-PBE0": 0.016, "r²SCAN": 0.018, "PBEsol": 0.011, "PBEsol on the mesh": 0.018}, "spin_in_its_sphere_in_HSE06": {"s": 0.005, "p": 0.008}, "isotropic_a_MHz": {"HSE06": 27.2, "DD-PBE0": 27.3, "r²SCAN": 29.3, "PBEsol": 26.4, "PBEsol on the mesh": 26.6}, "axial_b_MHz": {"HSE06": 1.31, "DD-PBE0": 0.8, "r²SCAN": 1.13, "PBEsol": 0.23, "PBEsol on the mesh": 1.05}, "principal_values_in_HSE06_MHz": [29.8, 25.9, 25.9], "axis_of_b_in_HSE06": "0.58 -0.58 -0.58", "quadrupole_coupling_eQVzz/h_MHz": {"HSE06": 23.9, "DD-PBE0": 23.6, "r²SCAN": 23.3, "PBEsol": 22.6, "PBEsol on the mesh": 22.8}, "η_in_HSE06": 0.0}, {"nucleus": "²⁹Si", "count": 3, "caution": "Some of these results are doubtful; see the notes after them.", "place_Å": "-3.30 3.30 0.61", "from_the_nearest_atom_with_the_most_spin_Å": 3.37, "neighbours": "4 Si at 2.35 to 2.37 Å", "spin_on_each_atom": {"HSE06": 0.044, "DD-PBE0": 0.043, "r²SCAN": 0.044, "PBEsol": 0.026, "PBEsol on the mesh": 0.041}, "spin_in_its_sphere_in_HSE06": {"s": 0.004, "p": 0.018, "d": 0.001}, "isotropic_a_MHz": {"HSE06": -34.0, "DD-PBE0": -27.0, "r²SCAN": -34.7, "PBEsol": -14.1, "PBEsol on the mesh": -24.3}, "axial_b_MHz": {"HSE06": -6.3, "DD-PBE0": -6.1, "r²SCAN": -6.18, "PBEsol": -3.73, "PBEsol on the mesh": -5.62}, "principal_values_in_HSE06_MHz": [-46.6, -28.1, -27.3], "axis_of_b_in_HSE06": "0.59 -0.59 -0.56", "notes_on_the_results": {"caution": ["Between the one k-point and the mesh, PBEsol differs by over a third in this shell's largest hyperfine coupling, so every method is rough there."]}}, {"nucleus": "²⁹Si", "count": 3, "caution": "Some of these results are doubtful; see the notes after them.", "place_Å": "0.51 1.82 1.82", "from_the_nearest_atom_with_the_most_spin_Å": 1.91, "neighbours": "1 C at 1.91 Å and 3 Si at 2.37 to 2.41 Å", "spin_on_each_atom": {"HSE06": 0.003, "DD-PBE0": 0.009, "r²SCAN": -0.002, "PBEsol": 0.011, "PBEsol on the mesh": 0.016}, "spin_in_its_sphere_in_HSE06": {"s": -0.004, "p": -0.013, "d": 0.011}, "isotropic_a_MHz": {"HSE06": 33.1, "DD-PBE0": 22.1, "r²SCAN": 28.8, "PBEsol": 6.56, "PBEsol on the mesh": 15.1}, "axial_b_MHz": {"HSE06": 0.84, "DD-PBE0": 0.38, "r²SCAN": 0.93, "PBEsol": -0.49, "PBEsol on the mesh": -0.43}, "principal_values_in_HSE06_MHz": [34.7, 32.7, 31.7], "axis_of_b_in_HSE06": "0.78 -0.45 -0.45", "notes_on_the_results": {"caution": ["Between the one k-point and the mesh, PBEsol differs by over a third in this shell's largest hyperfine coupling, so every method is rough there."]}}, {"nucleus": "²⁹Si", "count": 6, "place_Å": "-3.20 -2.04 0.57", "from_the_nearest_atom_with_the_most_spin_Å": 3.75, "neighbours": "4 Si at 2.34 to 2.41 Å", "spin_on_each_atom": {"HSE06": 0.012, "DD-PBE0": 0.012, "r²SCAN": 0.013, "PBEsol": 0.01, "PBEsol on the mesh": 0.012}, "spin_in_its_sphere_in_HSE06": {"s": 0.001, "p": 0.004}, "isotropic_a_MHz": {"HSE06": -10.4, "DD-PBE0": -9.36, "r²SCAN": -11.1, "PBEsol": -5.87, "PBEsol on the mesh": -8.76}, "axial_b_MHz": {"HSE06": -1.52, "DD-PBE0": -1.51, "r²SCAN": -1.57, "PBEsol": -1.11, "PBEsol on the mesh": -1.35}, "principal_values_in_HSE06_MHz": [-13.4, -9.11, -8.59], "axis_of_b_in_HSE06": "0.61 0.49 0.62"}, {"nucleus": "²⁹Si", "count": 3, "caution": "Some of these results are doubtful; see the notes after them.", "place_Å": "-4.64 4.64 -0.79", "from_the_nearest_atom_with_the_most_spin_Å": 5.53, "neighbours": "4 Si at 2.35 to 2.36 Å", "spin_on_each_atom": {"HSE06": 0.014, "DD-PBE0": 0.014, "r²SCAN": 0.014, "PBEsol": 0.01, "PBEsol on the mesh": 0.015}, "spin_in_its_sphere_in_HSE06": {"s": 0.001, "p": 0.005}, "isotropic_a_MHz": {"HSE06": -8.71, "DD-PBE0": -7.21, "r²SCAN": -8.71, "PBEsol": -4.62, "PBEsol on the mesh": -8.69}, "axial_b_MHz": {"HSE06": -1.91, "DD-PBE0": -1.85, "r²SCAN": -1.87, "PBEsol": -1.26, "PBEsol on the mesh": -1.9}, "principal_values_in_HSE06_MHz": [-12.5, -7.01, -6.59], "axis_of_b_in_HSE06": "0.64 -0.64 0.44", "notes_on_the_results": {"caution": ["Between the one k-point and the mesh, PBEsol differs by over a third in this shell's largest hyperfine coupling, so every method is rough there."]}}, {"nucleus": "²⁹Si", "count": 3, "place_Å": "-1.95 4.67 1.95", "from_the_nearest_atom_with_the_most_spin_Å": 4.01, "neighbours": "4 Si at 2.35 to 2.36 Å", "spin_on_each_atom": {"HSE06": -0.001, "DD-PBE0": 0.002, "r²SCAN": -0.001, "PBEsol": 0.005, "PBEsol on the mesh": 0.003}, "spin_in_its_sphere_in_HSE06": {"s": -0.001, "p": -0.001}, "isotropic_a_MHz": {"HSE06": 4.63, "DD-PBE0": 3.81, "r²SCAN": 4.52, "PBEsol": 1.77, "PBEsol on the mesh": 2.82}, "axial_b_MHz": {"HSE06": -0.37, "DD-PBE0": -0.63, "r²SCAN": -0.53, "PBEsol": -0.89, "PBEsol on the mesh": -0.63}, "principal_values_in_HSE06_MHz": [5.23, 4.78, 3.88], "axis_of_b_in_HSE06": "-0.46 0.76 0.46"}, {"nucleus": "²⁹Si", "count": 3, "place_Å": "-6.01 6.01 0.57", "from_the_nearest_atom_with_the_most_spin_Å": 7.19, "neighbours": "4 Si at 2.36 Å", "spin_on_each_atom": {"HSE06": 0.005, "DD-PBE0": 0.007, "r²SCAN": 0.006, "PBEsol": 0.007, "PBEsol on the mesh": 0.008}, "spin_in_its_sphere_in_HSE06": {"p": 0.002}, "isotropic_a_MHz": {"HSE06": -3.51, "DD-PBE0": -2.87, "r²SCAN": -3.99, "PBEsol": -1.23, "PBEsol on the mesh": -2.36}, "axial_b_MHz": {"HSE06": -0.76, "DD-PBE0": -0.95, "r²SCAN": -0.91, "PBEsol": -1.03, "PBEsol on the mesh": -1.06}, "principal_values_in_HSE06_MHz": [-5.03, -2.86, -2.64], "axis_of_b_in_HSE06": "0.58 -0.58 -0.57"}], "agreement_between_methods": {"about": "Each is against HSE06. The overlap is 1 − Σ|s − s′|/Σ(|s| + |s′|) over all atoms, and is 1 where their spins are the same. The counts and the mean are over the shells above that have a principal value of 5 MHz or more in HSE06, and the mean is of the changes' sizes, in the principal value whose axis lies nearest to that of HSE06's largest.", "DD-PBE0": {"overlap_of_the_atoms'_spins": 0.85, "shells_with_the_same_sign_of_a": "8 of 8", "same_strongest_shell": true, "mean_change_in_the_largest_principal_value_percent": 15}, "r²SCAN": {"overlap_of_the_atoms'_spins": 0.93, "shells_with_the_same_sign_of_a": "8 of 8", "same_strongest_shell": true, "mean_change_in_the_largest_principal_value_percent": 8}, "PBEsol": {"overlap_of_the_atoms'_spins": 0.51, "shells_with_the_same_sign_of_a": "8 of 8", "same_strongest_shell": true, "mean_change_in_the_largest_principal_value_percent": 48}}, "host_crystal": {"space_group": "Fd-3m", "primitive_cell_Å": ["0.0000 2.7221 -2.7221", "-2.7221 -2.7221 0.0000", "0.0000 2.7221 2.7221"], "supercell_matrix": [[-3, -6, -3], [-3, 0, 3], [-3, 0, -3]], "nearest_image_Å": 16.3}, "run_times": ["a rough start in PBEsol or PBEsol+U, an HSE06 relaxation, and the couplings in HSE06 and then in the three other methods, and in PBEsol on a mesh, in VASP (216 atoms): 6,395 s on 32 vCPUs (Intel Xeon)."]}